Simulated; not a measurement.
{"formula": "BaFeF4", "space_group": "Cmc2_1", "property": "the electronic and static permittivities, Born charges and optical vibrations at Γ", "method": {"name": "the dielectric response, starting from the crystal as relaxed in B3LYP", "program": "our DFT code", "as_run": ["Our DFT code calculated the response to a field and the vibrations at Γ by perturbation theory in B3LYP, for the relaxed crystal, in its magnetic order and averaged over that order's domains. The force constants come from a coarser k-mesh than usual, on which soft polar vibrations come out too soft."], "in_general": "Perturbation theory gives the electronic permittivity and, except in most magnets, the Born charges. Where it can't take the ground state's functional, another stands in. Harmonic vibrations give the ions' part. Against measurements, r²SCAN's electronic permittivity was typically 5% off (HSE06's 2%), at worst 31% high or 66% low, and the top frequency 3%. Across 120 crystals, r²SCAN's static permittivity was typically 4% off below 20, and 21% above. Our DFT code gives the electrons' response and force constants. A repeat uses VASP. Our own scripts take slopes where runs give only forces or Berry phases, impose symmetry and sum rules, find the modes, and apply Gonze and Lee's formulas."}, "notes": ["Our DFT code calculated the response to a field and the vibrations at Γ by perturbation theory in B3LYP, for the relaxed crystal, in its magnetic order and averaged over that order's domains. The force constants come from a coarser k-mesh than usual, on which soft polar vibrations come out too soft."], "caution": "Some of these results are doubtful; see the notes after them.", "values": {"electronic_permittivity": null, "static_permittivity": null, "refractive_index": null, "birefringence": null, "lowest_optical_vibration_at_Γ_in_cm⁻¹": null, "highest_vibration_at_Γ_without_the_longitudinal_shift_in_cm⁻¹": null, "highest_vibration_at_Γ_with_the_longitudinal_shift_in_cm⁻¹": null}, "structure": {"cell": {"a": 4.297, "b": 15.175, "c": 5.887}, "sites": [["Ba", "4a", 0, 0.154, 0], ["Fe", "4a", 0, 0.4147, 0.0407], ["F", "4a", 0, 0.084, 0.5561], ["F", "4a", 0, 0.3043, 0.2349], ["F", "4a", 0, 0.3299, 0.7653], ["F", "4a", 0, 0.4687, 0.3916]], "relaxed_in": "B3LYP", "starting_structure": "a measured one from the Crystallography Open Database"}, "notes_on_the_results": {"notes": ["This tool's values are printed only as calculated, and are too unsure to count as results. It has a soft vibration that may be polar, which may need a finer k-mesh than is used for a cell of this size.", "Electronic permittivity ε∞, with the ions held: 2.38 along a, 2.27 along b and 2.33 along c, with a mean of 2.33. Well below the gap and above the vibrations, the mean gives a refractive index of 1.525, and the birefringence is 0.036.", "Born charges in e, as means over directions: Ba +2.62 (principal values +2.30, +2.75 and +2.81), Fe +2.26, F1 −1.20 (principal values −1.77, −1.05 and −0.79), F2 −1.25, F3 −1.24 (principal values −1.49, −1.20 and −1.04), F4 −1.19 (principal values −1.68, −0.98 and −0.89). For a shift and a field along c they are +2.65, +2.22, −0.99, −1.22, −1.44 and −1.22.", "The static permittivity is too unsure to count as a result. It rests on a soft polar vibration, at about 52 cm⁻¹, which may need a finer k-mesh than this calculation has. As calculated, the static permittivity would be 8.58 along a, 16.3 along b and 10.6 along c, with a mean of 11.8. The polar vibrations' mean frequency, weighted by what each adds and taken over inverse squares, is only roughly 78 cm⁻¹.", "Optical vibrations at Γ, without the longitudinal shift, run from 52 to 468 cm⁻¹, and number 33. The lowest one's kinetic energy is 59% Ba and 32% F, and the highest one's 90% F. With the field that a long polar wave brings, the highest frequency in any direction is 502 cm⁻¹, and that vibration's kinetic energy is 75% F and 25% Fe."], "on_the_method": {"caveats": ["This tool's values are printed only as calculated, and are too unsure to count as results. It has a soft vibration that may be polar, which may need a finer k-mesh than is used for a cell of this size.", "The static permittivity is too unsure to count as a result. It rests on a soft polar vibration, at about 52 cm⁻¹, which may need a finer k-mesh than this calculation has."]}}, "run_times": {"this_calculation": ["Our DFT code, B3LYP DFPT Γ-point phonons with their ground state (24 atoms, 12 k-points, spin-polarised): 2.2 h on 32 vCPUs (AMD EPYC).", "Our DFT code, B3LYP single point (24 atoms, 24 k-points, spin-polarised): 2.9 min on 16 vCPUs (AMD EPYC).", "Our DFT code, B3LYP DFPT permittivity and Born charges with their ground state (24 atoms, 24 k-points, spin-polarised): 32 min on 32 vCPUs (AMD EPYC).", "Together these used 89 vCPU-hours."]}}